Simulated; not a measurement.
{"formula": "Zr2Ni2GaBi", "space_group": "I-42d", "property": "Seebeck coefficient against doping and temperature", "of": {"carriers": "holes"}, "method": {"name": "Boltzmann equation at a constant relaxation time, on HSE06's bands with spin–orbit coupling, as our own script fitted them to its levels and r²SCAN's", "program": "The DFT code and BoltzTraP2 26.3.1", "known_error": "In our tests on 16 doped crystals with gaps under 1 eV in r²SCAN, it missed 66 measured coefficients by 20 μV/K in the median, and nine in ten by under 70."}, "notes": ["BoltzTraP2 interpolated the bands from 204 k-points that symmetry leaves distinct, and misses further points near the edges by about 3 meV.", "The undoped values hang on the gap, and the coefficient above all on the assumption that electrons and holes have the same relaxation time. At 300 K they hold only for a perfect crystal, since a real one's defects can outnumber so few carriers. At 300 K the coefficient can be tens of μV/K off, since the sums count no state over 18 kT from the Fermi level.", "Each mass is that of one parabolic band with as many holes and the same conductivity or Seebeck coefficient. Those are of the holes alone, and count the undoped crystal's own among them.", "The values without an axis are for grains of all orientations side by side.", "While one sign of carrier conducts, the coefficient depends on how the relaxation time changes with energy, and not on its length. The second set of values has scattering in proportion to the density of states, which in doped crystals missed measurements by more, nearly always falling short, and sometimes had the wrong sign.", "The highest power factor is sought among the dopings of 10¹⁷ to 10²¹ per cm³ that give the coefficient the carriers' own sign, and leave the Fermi level within 0.5 eV of the gap.", "Doping only moves the Fermi level in the static crystal's bands, which is crude at 10²¹ per cm³. Phonon drag and polarons are left out, and whether the crystal can be so doped or so heated isn't calculated.", "The remaining notes are on the crystal's structure and ground state.", "In an intermetallic compound, boride, carbide or silicide of a transition metal, the gap in r²SCAN can be too wide as well as too narrow."], "caution": "Some of these results are doubtful; see the notes after them.", "values": {"net_doping_per_cm3": [1e+18, 1e+19, 1e+20, 1e+21], "seebeck_coefficient_microvolt_per_K": {"300 K": [615, 418, 228, 70], "600 K": [379, 499, 308, 127], "900 K": [-144, 156, 346, 166]}, "seebeck_coefficient_with_scattering_by_density_of_states_microvolt_per_K": {"300 K": [548, 353, 177, 36], "600 K": [-8, 431, 253, 73], "900 K": [-306, -126, 271, 106]}, "seebeck_coefficient_by_axis_microvolt_per_K": {"a": {"300 K": [618, 420, 231, 72], "600 K": [362, 503, 312, 132], "900 K": [-148, 152, 351, 172]}, "c": {"300 K": [611, 413, 222, 64], "600 K": [416, 490, 298, 115], "900 K": [-132, 166, 334, 154]}}, "conductivity_over_relaxation_time_1e18_per_ohm_m_s": {"300 K": [0.025, 0.25, 2.6, 25], "600 K": [0.036, 0.25, 2.5, 23], "900 K": [0.42, 0.42, 2.1, 19]}, "conductivity_over_relaxation_time_by_axis_1e18_per_ohm_m_s": {"a": {"300 K": [0.025, 0.25, 2.5, 26], "600 K": [0.037, 0.25, 2.5, 24], "900 K": [0.44, 0.44, 2.3, 21]}, "c": {"300 K": [0.026, 0.26, 2.6, 24], "600 K": [0.033, 0.24, 2.3, 20], "900 K": [0.36, 0.37, 1.9, 17]}}, "undoped_seebeck_coefficient_microvolt_per_K": {"300 K": -410, "600 K": -217, "900 K": -177}, "undoped_seebeck_coefficient_with_scattering_by_density_of_states_microvolt_per_K": {"300 K": -884, "600 K": -440, "900 K": -318}, "undoped_seebeck_coefficient_by_axis_microvolt_per_K": {"a": {"300 K": -512, "600 K": -237, "900 K": -181}, "c": {"300 K": -61, "600 K": -165, "900 K": -167}}, "undoped_conductivity_over_relaxation_time_1e18_per_ohm_m_s": {"300 K": 2.6e-05, "600 K": 0.031, "900 K": 0.43}, "undoped_conductivity_over_relaxation_time_by_axis_1e18_per_ohm_m_s": {"a": {"300 K": 3.1e-05, "600 K": 0.034, "900 K": 0.46}, "c": {"300 K": 1.8e-05, "600 K": 0.026, "900 K": 0.37}}, "undoped_carriers_of_each_sign_per_cm3": {"300 K": 330000000000000.0, "600 K": 4.1e+17, "900 K": 6.1e+18}, "fermi_level_below_the_valence_band_top_eV": {"300 K": [-0.11, -0.05, 0.02, 0.14], "600 K": [-0.28, -0.17, -0.04, 0.12], "900 K": [-0.34, -0.29, -0.13, 0.08]}, "conductivity_mass_in_electron_masses": {"300 K": [1.1, 1.1, 1.1, 1.1], "600 K": [1.1, 1.1, 1.1, 1.2], "900 K": [1.3, 1.3, 1.3, 1.5]}, "seebeck_mass_in_electron_masses": {"300 K": [2.6, 2.6, 2.6, 2.4], "600 K": [2.5, 2.5, 2.5, 2.4], "900 K": [2.4, 2.4, 2.4, 2.4]}, "highest_power_factor_over_relaxation_time_1e10_W_per_m_K2_s": {"300 K": 17, "600 K": 38, "900 K": 53}, "doping_at_that_power_factor_per_cm3": {"300 K": 3e+20, "600 K": 7e+20, "900 K": 9e+20}, "seebeck_coefficient_at_that_power_factor_microvolt_per_K": {"300 K": 139, "600 K": 157, "900 K": 172}, "gap_of_these_bands_eV": 0.6}, "structure": {"cell": {"a": 6.074, "c": 12.105}, "sites": [["Zr", "8c", 0, 0, 0.2413], ["Ni", "8d", 0.2399, 0.25, 0.125], ["Ga", "4a", 0, 0, 0], ["Bi", "4b", 0, 0, 0.5]], "relaxed_in": "r²SCAN", "starting_structure": "a calculated one from the Open Quantum Materials Database"}, "ground_state": {"method": "r²SCAN", "program": "dft", "energy_above_hull_meV_per_atom": 0, "magnetic_order": "none"}, "notes_on_the_results": {"notes": ["The bands are r²SCAN's, corrected by a fit to HSE06's own levels at 35 k-points. Near the edges the fit misses a point that is left out of it by about 6 meV, on average.", "The bands have a gap of 0.60 eV, against a gap of 0.62 eV in r²SCAN with spin–orbit coupling. HSE06 was made self-consistent on a thin k-mesh, which can widen a narrow gap by about 0.05 eV.", "Within 0.3 eV of their top, the valence bands have maxima at Γ (one valley, shared by 2 bands), at Γ (one valley, 0.05 eV lower) and at a point near k = (0.26, 0, 0.99) (4 valleys, in one spin–orbit branch, 0.26 eV lower). Here k is in the reciprocal axes of the conventional cell. Valleys with a barrier of under 15 meV between them count as one. Where the coupling parts the spins, a valley that is named for a point may lie beside it.", "The undoped crystal's own electrons and holes change the coefficient by 10 μV/K or more up to 10¹⁸ per cm³ at 600 K and up to 10¹⁹ at 900 K, and the second set's often at heavier doping and lower temperature too. Those values, of which some even have their sign reversed, hang on the gap, and on giving electrons and holes the same relaxation time."]}, "run_times": {"this_property": ["r²SCAN+SOC single point with band energies, 6 runs (12 atoms, 75 k-points): from 25 s (bands at 5 k-points) to 1.8 min (bands at 48 k-points) on 16 vCPUs (Intel Xeon), summing to 6.8 min.", "Gaussian-process model of a hybrid's correction to the bands, 3 runs: 1 s each on 4 vCPUs (AMD EPYC), summing to 3 s.", "HSE06+SOC single point with band energies, 3 runs (12 atoms, 16 k-points, light settings): from 5.3 min (bands at 12 k-points) to 9.8 min (bands at 9 k-points) on 16 vCPUs (Intel Xeon), summing to 25 min.", "BoltzTraP2, band interpolation and Boltzmann transport (12 atoms, 22 bands, 204 irreducible k-points): 4 s on 4 vCPUs (AMD EPYC).", "BoltzTraP2, band interpolation and search for valleys (12 atoms, 22 bands, 204 irreducible k-points): 2 s on 4 vCPUs (AMD EPYC).", "Together these used 8.4 vCPU-hours."]}}